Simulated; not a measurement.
{"subject": "A step of wet etching: the Si–Ge bond of Si(GeH₃)₂(OH)–GeH₃, attacked in water by HF₂⁻ with NH₄⁺, with 3 further water molecules", "context": "The cluster is a free molecule that stands for one site of SiGe, with no lattice to hold it. The etchant is met in buffered HF. Clusters and etchants are crossed systematically, so this needn't be a workable etch, and one step's rate isn't a film's etch rate.", "cluster_smiles": "O[Si:1]([GeH3])([GeH3])[GeH3:2]", "etchant_smiles": "[F-:3].F.[NH4+]", "numbered_atoms": "1 is the centre, 2 leaves it, and 3 or an atom like it attacks. Protons on N, O, S and halogens are free to move, so the names are of the starting forms.", "total_charge": 0, "method": {"search": "A learned potential (OrbMol-v2), with a correction for the solvent that we fitted to DFT, searched at random for the complexes, intermediates and saddles, with protons passing directly or by way of the other molecules. It kept only paths on which the named etchant breaks the named bond, though a water may bind the centre too, and which leave the cluster's other bonds whole. So an attack by another of the molecules, on another bond or on a capping group may be faster. Most of that search ran on a quicker network that we taught to copy the potential, which then refined the lowest. All structures are closed shells, so no path by way of radicals, or of the solid's own electrons and holes, was searched.", "structures_and_vibrations": "B3LYP-D4 in PySCF, in a C-PCM continuum of water with SMD's radii (but at least 2 Å for metals), then converged the lowest candidates, followed each saddle downhill to both its ends by relaxations in short steps, and gave the vibrations, by differences of its forces. Its basis is def2-SVP on H to F, and def2-TZVP on heavier atoms without the main groups' f functions, with diffuse functions on N, chalcogens and halogens. Every structure, vibration and energy here is from DFT or beyond. ", "energies": "Final energies are single points by PySCF, in the def2-TZVPD basis with density fitting, in SMD's continuum of water at 25 °C, with SMD18's radii for Br and I and at least 2 Å for each metal. Elements past Kr have def2's scalar-relativistic core potentials, and there is no other relativity, no spin–orbit coupling and no counterpoise correction. The second continuum is C-PCM, with 1.2 times the van der Waals radii (1.32 Å for H, and at least 2.4 Å for metals) and no surface tensions. The values in a vacuum are on the same structures. There most ions with two or more negative charges don't bind their last electrons, which only the basis holds in. CCSD(T) is a composite estimate of its basis limit in a vacuum, with ωB97M-V's solvation energy added: Hartree–Fock in quadruple zeta, MP2's correlation extrapolated from triple and quadruple zeta (both by PySCF), and Psi4's DLPNO-CCSD(T) less its local MP2 in triple zeta, with its normal cut-offs, but for a tight one on pairs and looser ones on triples. The bases are jun-cc-pV(n+d)Z for H, B to F and Al to Cl, cc-pwCVnZ for the d block, and aug-cc-pwCVnZ less its highest diffuse shell for the heavier p block, with core potentials from Cu on. The d block's outer cores and the heavier p block's d shells are correlated, and other cores are frozen. On 14 small reactions of ours, the local approximation was 0.014 eV (0.6% of their mean size) from canonical CCSD(T) on average, and at most 0.04 eV (3%), and bound every complex a little too weakly.", "charges_and_bond_orders": "Charges, Wiberg's bond orders (both in intrinsic atomic orbitals) and frontier levels are ωB97M-V's in SMD. Atoms are numbered by their lines in that point's own structure, and angles are in degrees.", "free_energies": "A free energy adds to each method's energy the zero-point and thermal terms of a rigid rotor and harmonic oscillator, with Grimme's free-rotor entropy for soft modes, at 1 mol/L. Each state is the lowest arrangement that was found for it, with no symmetry number or entropy of conformers, so values are for one bond. Changes of conformer and of hydrogen bonds, the moves of protons away from an intermediate's centre or within the reactants' and products' complexes, and a metal's uptake of water are all taken to be fast.", "barriers_and_rates": "The barrier is the largest rise in free energy along the path, from the separate reactants, their complex, or any intermediate that is reached before that rise's top. B3LYP-D4, with estimated thermal terms, judges which minima off the path are so reached. But where such a minimum seemed deep enough to raise the barrier, and its way in lay within about 30 kJ/mol of that top, ωB97M-V at 25 °C settles it for all methods. Every method's barrier is along the path that is lowest by ωB97M-V, which needn't be its own lowest. Rates are Eyring's, with no tunnelling or recrossing. The continuum is that of pure water at 25 °C at every temperature, which is a rough stand-in for a hot or concentrated bath, and its own entropy is counted in the energy. Bringing molecules together costs a gas's entropy here, so a barrier from the separate reactants probably grows too fast with temperature, by roughly 15 kJ/mol in 100 K, and these rates give no reliable activation energy."}, "known_errors": "These calculations missed their check against measurements, in every method. On 31 measured rates of molecules in water, ωB97M-V's barriers are 13 kJ/mol (17%) off on average, which is over a hundredfold in rate. It orders 49 of 53 clearly different pairs of molecules' rates rightly, but its differences are about as far off as the measured ones are large. Against 19 etch rates of Si, Ge and their compounds, each taken as one site's barrier, it's 27 kJ/mol (30%) off, and orders only 16 of 21 clear pairs rightly, so it doesn't predict selectivities. Its 22 activation energies are 30 kJ/mol (51%) too low on average. No molecule tested an oxidation, fluoride's attack on Si, or any bond of Si or Ge but Si–O, and nothing tested HfO₂, ZrO₂, a low-k film or any III–V compound but AlN. For bonds of Ge, ωB97M-V rightly makes SiGe slower than Si in TMAH, but with a barrier 40 kJ/mol (46%) too high. That of Ge in H₂O₂ is 57 (83%) too high, which wrongly makes it slower than Si there, though it really etches far faster. In our own tests, three new searches in place of the one, with an earlier and less thorough way of following them up, moved 102 barriers by 4 kJ/mol (6%) on average, 13 of them by over 10, and by at most 26. Converging and vibrating the structures again in a triple-zeta basis on every atom moved 21 smaller cases' barriers by 1.2 kJ/mol (1.4%) on average, and by at most 4. The forces leave out the grid's response. Adding it, on a finer grid, moved 34 structures' free energies by 0.3 kJ/mol on average (0.4% of a typical barrier), and by at most 3.", "separate_reactants": {"about": "The zero of every level is the cluster alone at 1 mol/L, and the etchant together with its waters at 1 mol/L, each in the continuum. That leaves out the coming together of HF₂⁻ and NH₄⁺ from a dilute bath, whose free energy is +11 kJ/mol by ωB97M-V at 1 mol/L, from three waters round each.", "cluster": {"centre": "Si2", "centre's_charge": 0.64, "centre's_neighbours": [{"atoms": "Si2–Ge5", "group": "GeH₃, which leaves", "length_ang": 2.399, "bond_order": 0.94, "charge": 0.19}, {"atoms": "Si2–O1", "group": "OH", "length_ang": 1.68, "bond_order": 0.74, "charge": -0.9, "hydrogen_bonds_accepted": 0, "angle_from_the_leaving_atom": 111}, {"atoms": "Si2–Ge3", "group": "GeH₃", "length_ang": 2.399, "bond_order": 0.94, "charge": 0.19, "angle_from_the_leaving_atom": 109}, {"atoms": "Si2–Ge4", "group": "GeH₃", "length_ang": 2.391, "bond_order": 0.97, "charge": 0.22, "angle_from_the_leaving_atom": 110}], "highest_filled_eV": -9.041, "lowest_empty_eV": 0.87}, "etchant_with_its_waters": {"molecules": "HF₂⁻ + NH₄⁺ + 3 H₂O", "highest_filled_eV": -11.541}}, "mechanism": "associative: the centre takes a new group, and the bond breaks afterwards", "lowest_path_found": [{"point": "the reactants' complex", "molecules": "Ge₃SiH₁₀O + HF₂⁻ + NH₄⁺ + 3 H₂O", "free_energy_at_25_C_kJ_per_mol": {"ωB97M-V": 18.2, "PBE0-D3(BJ)": 12.1, "r²SCAN-D4": 14.7, "LC-ωPBE-D3(BJ)": 16.1, "ωB97M-V in C-PCM": 24.9}, "energy_without_thermal_terms_by_ωB97M-V_kJ_per_mol": -40.5, "centre": "Si2", "centre's_charge": 0.62, "centre's_neighbours": [{"atoms": "Si2–Ge5", "group": "GeH₃, which leaves", "length_ang": 2.403, "bond_order": 0.94, "charge": 0.19}, {"atoms": "Si2–O1", "group": "OH", "length_ang": 1.674, "bond_order": 0.74, "charge": -0.89, "hydrogen_bonds_accepted": 1, "angle_from_the_leaving_atom": 112}, {"atoms": "Si2–Ge3", "group": "GeH₃", "length_ang": 2.391, "bond_order": 0.97, "charge": 0.22, "angle_from_the_leaving_atom": 109}, {"atoms": "Si2–Ge4", "group": "GeH₃", "length_ang": 2.399, "bond_order": 0.94, "charge": 0.2, "angle_from_the_leaving_atom": 109}]}, {"point": "saddle 1", "what": "Between the two ends of its descents, Si2–F6 forms.", "unstable_mode_per_cm": "108i", "that_mode_mostly_changes": ["Si2–F6"], "free_energy_at_25_C_kJ_per_mol": {"ωB97M-V": 59.5, "PBE0-D3(BJ)": 62.6, "r²SCAN-D4": 54.2, "LC-ωPBE-D3(BJ)": 66.0, "ωB97M-V in C-PCM": 59.1}, "energy_without_thermal_terms_by_ωB97M-V_kJ_per_mol": -8.1, "centre": "Si2", "centre's_charge": 0.73, "centre's_neighbours": [{"atoms": "Si2–Ge5", "group": "GeH₃, which leaves", "length_ang": 2.45, "bond_order": 0.87, "charge": 0.09}, {"atoms": "Si2–O1", "group": "OH", "length_ang": 1.705, "bond_order": 0.69, "charge": -0.85, "hydrogen_bonds_accepted": 1, "angle_from_the_leaving_atom": 100}, {"atoms": "Si2–Ge3", "group": "GeH₃", "length_ang": 2.395, "bond_order": 0.93, "charge": 0.2, "angle_from_the_leaving_atom": 101}, {"atoms": "Si2–Ge4", "group": "GeH₃", "length_ang": 2.393, "bond_order": 0.94, "charge": 0.21, "angle_from_the_leaving_atom": 101}, {"atoms": "Si2–F6", "group": "F", "length_ang": 2.188, "bond_order": 0.17, "charge": -0.66, "hydrogen_bonds_accepted": 2, "angle_from_the_leaving_atom": 180}]}, {"point": "intermediate 1", "what": "an adduct", "molecules": "Ge₃SiH₁₀OF⁻ + HF + NH₄⁺ + 3 H₂O", "free_energy_at_25_C_kJ_per_mol": {"ωB97M-V": 43.4, "PBE0-D3(BJ)": 44.8, "r²SCAN-D4": 38.4, "LC-ωPBE-D3(BJ)": 52.9, "ωB97M-V in C-PCM": 48.3}, "energy_without_thermal_terms_by_ωB97M-V_kJ_per_mol": -20.4, "centre": "Si2", "centre's_charge": 0.92, "centre's_neighbours": [{"atoms": "Si2–Ge5", "group": "GeH₃, which leaves", "length_ang": 2.583, "bond_order": 0.7, "charge": -0.05}, {"atoms": "Si2–O1", "group": "OH", "length_ang": 1.7, "bond_order": 0.69, "charge": -0.86, "hydrogen_bonds_accepted": 1, "angle_from_the_leaving_atom": 94}, {"atoms": "Si2–Ge3", "group": "GeH₃", "length_ang": 2.41, "bond_order": 0.9, "charge": 0.16, "angle_from_the_leaving_atom": 89}, {"atoms": "Si2–Ge4", "group": "GeH₃", "length_ang": 2.406, "bond_order": 0.9, "charge": 0.14, "angle_from_the_leaving_atom": 90}, {"atoms": "Si2–F6", "group": "F", "length_ang": 1.795, "bond_order": 0.37, "charge": -0.64, "hydrogen_bonds_accepted": 1, "angle_from_the_leaving_atom": 179}]}, {"point": "held point 1", "what": "No lower saddle was found for this part, in which Si2–Ge5 breaks. In its place this is the structure relaxed with Si2–Ge5 held apart, from which DFT falls to the bonded side when it's let go.", "force_left_on_that_bond_eV_per_ang": 0.1, "free_energy_at_25_C_kJ_per_mol": {"ωB97M-V": 58.9, "PBE0-D3(BJ)": 66.9, "r²SCAN-D4": 63.3, "LC-ωPBE-D3(BJ)": 83.4, "ωB97M-V in C-PCM": 65.2}, "energy_without_thermal_terms_by_ωB97M-V_kJ_per_mol": 3.2, "centre": "Si2", "centre's_charge": 1.17, "centre's_neighbours": [{"atoms": "Si2–Ge5", "group": "GeH₃, which leaves", "length_ang": 3.907, "bond_order": 0.05, "charge": -0.37}, {"atoms": "Si2–O1", "group": "OH", "length_ang": 1.653, "bond_order": 0.76, "charge": -0.89, "hydrogen_bonds_accepted": 1, "angle_from_the_leaving_atom": 86}, {"atoms": "Si2–Ge3", "group": "GeH₃", "length_ang": 2.4, "bond_order": 0.93, "charge": 0.18, "angle_from_the_leaving_atom": 72}, {"atoms": "Si2–Ge4", "group": "GeH₃", "length_ang": 2.4, "bond_order": 0.92, "charge": 0.17, "angle_from_the_leaving_atom": 72}, {"atoms": "Si2–F6", "group": "F", "length_ang": 1.646, "bond_order": 0.59, "charge": -0.6, "hydrogen_bonds_accepted": 0, "angle_from_the_leaving_atom": 172}]}, {"point": "intermediate 2", "what": "an intermediate with the bond broken and a new group on the centre", "molecules": "Ge₂SiH₇OF + GeH₃⁻ + HF + NH₄⁺ + 3 H₂O", "free_energy_at_25_C_kJ_per_mol": {"ωB97M-V": 46.3, "PBE0-D3(BJ)": 50.5, "r²SCAN-D4": 44.5, "LC-ωPBE-D3(BJ)": 66.2, "ωB97M-V in C-PCM": 59.1}, "energy_without_thermal_terms_by_ωB97M-V_kJ_per_mol": -8.3, "centre": "Si2", "centre's_charge": 1.17, "centre's_neighbours": [{"atoms": "Si2–Ge5", "group": "GeH₃, which leaves", "length_ang": 4.405, "bond_order": 0, "charge": -0.35}, {"atoms": "Si2–O1", "group": "OH", "length_ang": 1.643, "bond_order": 0.79, "charge": -0.88, "hydrogen_bonds_accepted": 1, "angle_from_the_leaving_atom": 37}, {"atoms": "Si2–Ge3", "group": "GeH₃", "length_ang": 2.396, "bond_order": 0.94, "charge": 0.19, "angle_from_the_leaving_atom": 144}, {"atoms": "Si2–Ge4", "group": "GeH₃", "length_ang": 2.398, "bond_order": 0.92, "charge": 0.16, "angle_from_the_leaving_atom": 84}, {"atoms": "Si2–F6", "group": "F", "length_ang": 1.644, "bond_order": 0.59, "charge": -0.59, "hydrogen_bonds_accepted": 0, "angle_from_the_leaving_atom": 94}]}, {"point": "saddle 2", "what": "Between the two ends of its descents, H12 moves from O1 to Ge5 and H24 moves from F7 to O9.", "unstable_mode_per_cm": "1152i", "that_mode_mostly_changes": ["O1–H12", "Ge5–H12"], "free_energy_at_25_C_kJ_per_mol": {"ωB97M-V": 52.8, "PBE0-D3(BJ)": 51.8, "r²SCAN-D4": 40.1, "LC-ωPBE-D3(BJ)": 67.2, "ωB97M-V in C-PCM": 55.5}, "energy_without_thermal_terms_by_ωB97M-V_kJ_per_mol": 8.5, "centre": "Si2", "centre's_charge": 1.17, "centre's_neighbours": [{"atoms": "Si2–Ge5", "group": "GeH₃, which leaves", "length_ang": 4.15, "bond_order": 0, "charge": -0.13}, {"atoms": "Si2–O1", "group": "OH", "length_ang": 1.626, "bond_order": 0.85, "charge": -0.94, "hydrogen_bonds_accepted": 2, "angle_from_the_leaving_atom": 40}, {"atoms": "Si2–Ge3", "group": "GeH₃", "length_ang": 2.397, "bond_order": 0.93, "charge": 0.16, "angle_from_the_leaving_atom": 144}, {"atoms": "Si2–Ge4", "group": "GeH₃", "length_ang": 2.401, "bond_order": 0.92, "charge": 0.15, "angle_from_the_leaving_atom": 76}, {"atoms": "Si2–F6", "group": "F", "length_ang": 1.647, "bond_order": 0.58, "charge": -0.6, "hydrogen_bonds_accepted": 0, "angle_from_the_leaving_atom": 103}], "other_changing_bonds": [{"atoms": "O1–H12", "length_ang": 1.223, "bond_order": 0.4}, {"atoms": "Ge5–H12", "length_ang": 1.872, "bond_order": 0.52}, {"atoms": "F7–H24", "length_ang": 1.055, "bond_order": 0.5}, {"atoms": "O9–H24", "length_ang": 1.327, "bond_order": 0.32}], "other_imaginary_modes_counted_as_real_per_cm": ["8i"]}, {"point": "the products' complex", "molecules": "Ge₂SiH₇OF + GeH₄ + F⁻ + NH₄⁺ + 3 H₂O", "free_energy_at_25_C_kJ_per_mol": {"ωB97M-V": -72.1, "PBE0-D3(BJ)": -51.5, "r²SCAN-D4": -63.2, "LC-ωPBE-D3(BJ)": -64.8, "ωB97M-V in C-PCM": -54.0}, "energy_without_thermal_terms_by_ωB97M-V_kJ_per_mol": -121.2, "centre": "Si2", "centre's_charge": 1.17, "centre's_neighbours": [{"atoms": "Si2–Ge5", "group": "GeH₄, which leaves", "length_ang": 4.273, "bond_order": 0, "charge": 0.39}, {"atoms": "Si2–O1", "group": "OH", "length_ang": 1.635, "bond_order": 0.81, "charge": -0.89, "hydrogen_bonds_accepted": 1}, {"atoms": "Si2–Ge3", "group": "GeH₃", "length_ang": 2.4, "bond_order": 0.92, "charge": 0.17}, {"atoms": "Si2–Ge4", "group": "GeH₃", "length_ang": 2.395, "bond_order": 0.94, "charge": 0.18}, {"atoms": "Si2–F6", "group": "F", "length_ang": 1.645, "bond_order": 0.59, "charge": -0.59, "hydrogen_bonds_accepted": 0}], "imaginary_modes_counted_as_real_per_cm": ["18i"]}], "barrier": {"at_25_C_kJ_per_mol": {"ωB97M-V": 59.5, "PBE0-D3(BJ)": 66.9, "r²SCAN-D4": 63.3, "LC-ωPBE-D3(BJ)": 83.4, "ωB97M-V in C-PCM": 65.2}, "range_over_the_methods_kJ_per_mol": 23.9, "that_range_as_percent_of_ωB97M-V's_barrier": 40, "by_ωB97M-V_it_runs": "from the separate reactants to saddle 1", "its_parts_by_ωB97M-V_kJ_per_mol": {"energy_in_a_vacuum": -12.8, "the_continuum": 4.7, "zero_point_energy": 10.0, "thermal_enthalpy": -2.4, "minus_T_times_entropy": 60.1}, "the_same_rise_by_the_structures'_B3LYP-D4_kJ_per_mol": 68.5}, "rates": [{"celsius": 25, "barrier_by_ωB97M-V_kJ_per_mol": 59.5, "log10_of_the_rate_per_second_with_1_mol_per_L_of_etchant_with_its_parts_together": {"ωB97M-V": 2.4, "PBE0-D3(BJ)": 1.1, "r²SCAN-D4": 1.7, "LC-ωPBE-D3(BJ)": -1.8, "ωB97M-V in C-PCM": 1.4}}, {"celsius": 80, "barrier_by_ωB97M-V_kJ_per_mol": 70.9, "log10_of_the_rate_per_second_with_1_mol_per_L_of_etchant_with_its_parts_together": {"ωB97M-V": 2.4, "PBE0-D3(BJ)": 1.5, "r²SCAN-D4": 2.0, "LC-ωPBE-D3(BJ)": -1.0, "ωB97M-V in C-PCM": 1.7}}], "net_reaction": {"about": "That bond's reaction with the neutral reagent, between separate molecules in the continuum with no explicit water, each at 1 mol/L but for water, which is pure. Against eight measured equilibria, ωB97M-V's net reactions are 28 kJ/mol (109%) too favourable for the four in which HF replaces a borate's OH, and 6 (47%) off on average for the rest. Against the NBS tables (Wagman et al., J. Phys. Chem. Ref. Data 11, Suppl. 2, 1982), ωB97M-V in SMD hydrates a lone HF 14 kJ/mol (43%) too weakly, and a water 4 kJ/mol (16%) too strongly, which by itself makes the side with HF too high.", "smiles": "F + O[Si]([GeH3])([GeH3])[GeH3] >> O[Si](F)([GeH3])[GeH3] + [GeH4]", "free_energy_at_25_C_kJ_per_mol": {"ωB97M-V": -120.1, "PBE0-D3(BJ)": -99.8, "r²SCAN-D4": -116.3, "LC-ωPBE-D3(BJ)": -108.9, "CCSD(T)": -113.2, "ωB97M-V in C-PCM": -119.8}, "energy_without_thermal_terms_by_ωB97M-V_kJ_per_mol": -111.7}, "other_saddles_or_held_points": {"about": "These are the structures' own B3LYP-D4 energies, with no thermal terms, above the reactants' complex. None is on the paths above.", "list": [{"between": ["the reactants' complex", "an adduct"], "is_a_saddle": true, "energy_kJ_per_mol": 54.7, "changing_bonds_ang": ["O–H 1.42", "Si–F 3.11", "F–H 1.01"]}, {"between": ["intermediate 2", "an adduct"], "is_a_saddle": false, "energy_kJ_per_mol": 77.0, "changing_bonds_ang": ["Si–Ge 3.91"]}]}, "starts_in_the_search": 9948, "series": ["Si–GeH₃, with OH or GeH₃ on the centre, in which what changes is the number of GeH₃ groups on the centre", "Si(OH)–GeH₃, with SiH₃ or GeH₃ on the centre, in which what changes is the number of GeH₃ groups on the centre", "M(OH) with three M′H₃ groups, one of which leaves, in which what changes is the elements M and M′", "Si(GeH₃)₂(OH)–GeH₃ with each etchant"], "structures_ang": {"the separate cluster": ["O -1.601 1.310 -0.637", "Si -0.357 0.302 -0.127", "Ge -1.096 -1.977 -0.010", "Ge 0.245 1.088 2.049", "Ge 1.526 0.444 -1.608", "H -1.980 1.153 -1.516", "H -2.286 -2.132 0.962", "H -1.546 -2.491 -1.396", "H 0.051 -2.884 0.485", "H -0.954 1.015 3.019", "H 0.738 2.549 1.998", "H 1.381 0.213 2.617", "H 2.654 -0.492 -1.122", "H 1.140 0.020 -3.042", "H 2.087 1.881 -1.673"], "the reactants' complex": ["O -0.097 -0.914 1.085", "Si 0.046 0.561 1.865", "Ge 2.386 1.052 1.919", "Ge -0.834 0.419 4.092", "Ge -1.105 2.306 0.681", "F -2.168 -1.546 -2.138", "F -2.436 -1.638 0.137", "N 1.610 -1.549 -1.089", "O -0.078 -3.085 -2.784", "O -1.209 0.846 -2.862", "O 1.435 1.055 -2.168", "H -0.887 -2.544 -2.615", "H 2.943 1.243 0.492", "H 3.187 -0.080 2.599", "H 2.627 2.356 2.708", "H -0.127 -0.687 4.906", "H -2.346 0.100 4.076", "H -0.639 1.759 4.833", "H -1.462 3.453 1.652", "H -2.417 1.786 0.055", "H -0.243 2.904 -0.452", "H -2.323 -1.597 -0.943", "H 1.094 -2.183 -1.739", "H 1.059 -1.442 -0.212", "H 2.540 -1.924 -0.884", "H -0.995 -1.197 0.776", "H 1.683 -0.602 -1.525", "H 0.104 -2.977 -3.730", "H -1.714 1.499 -2.353", "H -1.579 -0.026 -2.586", "H 1.470 1.635 -1.391", "H 0.475 1.015 -2.408"], "saddle 1": ["O -0.463 1.217 -0.275", "Si 0.500 0.670 -1.572", "Ge 2.871 0.844 -1.280", "Ge -0.342 -1.194 -2.814", "Ge 0.101 2.487 -3.167", "F 0.850 -0.943 -0.136", "F -2.850 0.216 3.007", "N 1.158 0.067 2.295", "O -2.493 -0.281 0.710", "O -0.997 -2.505 0.947", "O -0.818 -1.497 3.614", "H -0.802 2.118 -0.387", "H 3.510 1.956 -2.148", "H 3.603 -0.474 -1.623", "H 3.200 1.181 0.195", "H -0.768 -0.806 -4.253", "H 0.703 -2.325 -2.944", "H -1.587 -1.791 -2.120", "H -1.374 2.642 -3.636", "H 0.918 2.254 -4.469", "H 0.517 3.904 -2.676", "H -1.605 -0.909 3.586", "H 1.095 -0.313 1.311", "H -2.702 0.025 1.971", "H 0.892 1.056 2.294", "H 2.115 -0.021 2.650", "H -1.779 0.308 0.349", "H -2.060 -1.179 0.738", "H -0.861 -2.361 1.906", "H -0.256 -2.012 0.513", "H -0.784 -1.863 4.511", "H 0.504 -0.471 2.903"], "intermediate 1": ["O -0.096 0.015 -1.320", "Si -1.370 0.340 -0.243", "Ge -3.302 1.617 -0.911", "Ge -1.264 -0.600 1.969", "Ge -0.298 2.512 0.651", "F -2.151 -1.149 -0.871", "F 2.721 -2.480 0.169", "N 2.758 0.135 0.966", "O 2.232 1.523 -1.472", "O -1.291 -3.655 -0.481", "O 0.936 -2.441 -1.363", "H 0.662 0.640 -1.353", "H -2.905 2.874 -1.728", "H -4.355 0.855 -1.759", "H -4.049 2.151 0.338", "H 0.206 -0.926 2.345", "H -1.748 0.418 3.032", "H -2.067 -1.906 2.207", "H 0.883 2.394 1.678", "H 0.289 3.520 -0.400", "H -1.312 3.412 1.437", "H 0.560 -1.512 -1.381", "H 2.644 0.702 0.099", "H 2.793 -0.879 0.716", "H 3.619 0.409 1.451", "H 1.956 0.306 1.583", "H 2.779 1.342 -2.253", "H 2.113 2.487 -1.453", "H -1.732 -2.777 -0.549", "H -1.269 -3.849 0.469", "H 1.872 -2.475 -0.550", "H 0.187 -3.005 -1.023"], "held point 1": ["O -0.672 -0.329 -1.253", "Si -1.870 0.011 -0.167", "Ge -2.886 2.147 -0.572", "Ge -1.230 -0.597 2.065", "Ge 0.525 2.775 1.207", "F -3.007 -1.107 -0.575", "F 2.406 -2.428 0.359", "N 3.041 0.234 -0.081", "O 1.216 1.393 -1.971", "O -1.371 -4.152 0.294", "O 0.517 -2.757 -1.030", "H -0.007 0.359 -1.536", "H -4.183 1.943 -1.395", "H -3.265 2.843 0.748", "H -1.954 3.067 -1.382", "H -1.769 0.397 3.110", "H -1.820 -1.992 2.409", "H 0.300 -0.697 2.204", "H 1.948 2.178 1.684", "H 1.143 3.359 -0.173", "H 0.748 4.166 1.979", "H 0.105 -1.866 -1.175", "H 4.046 0.346 -0.250", "H 2.759 0.833 0.713", "H 2.504 0.550 -0.913", "H 2.825 -0.764 0.127", "H 1.301 1.650 -2.903", "H 1.137 2.229 -1.462", "H -2.150 -4.322 -0.259", "H -1.699 -3.585 1.011", "H 1.542 -2.593 -0.255", "H -0.179 -3.291 -0.558"], "intermediate 2": ["O -0.879 -0.475 -1.060", "Si 0.273 -0.955 -2.129", "Ge 0.971 -3.162 -1.510", "Ge 2.020 0.668 -2.384", "Ge -2.105 2.534 -0.872", "F -0.447 -1.074 -3.602", "F 0.223 -2.547 2.330", "N 0.727 1.486 1.326", "O -1.629 -1.408 1.360", "O 2.203 -0.877 1.500", "O -1.887 1.086 2.445", "H -1.216 0.492 -1.064", "H 2.187 -3.094 -0.566", "H 1.379 -3.958 -2.766", "H -0.171 -3.910 -0.794", "H 1.449 2.045 -2.778", "H 2.793 0.817 -1.059", "H 3.011 0.213 -3.475", "H -1.306 3.892 -0.626", "H -2.989 2.659 0.466", "H -3.214 3.169 -1.824", "H -2.209 1.280 3.340", "H -0.155 1.366 1.865", "H -0.603 -2.043 1.909", "H 1.271 2.261 1.719", "H 0.478 1.708 0.354", "H -1.780 -0.551 1.832", "H -1.366 -1.138 0.442", "H 2.529 -1.187 0.641", "H 1.553 -1.556 1.784", "H -2.405 1.658 1.843", "H 1.293 0.601 1.353"], "saddle 2": ["O -0.628 -0.344 -0.745", "Si 0.075 -1.003 -2.055", "Ge 1.777 -2.528 -1.333", "Ge 0.818 0.683 -3.594", "Ge -2.069 2.383 -0.980", "F -1.047 -1.894 -2.867", "F -2.300 -0.369 3.008", "N 1.042 0.901 1.261", "O -1.075 -1.741 1.493", "O 1.528 -1.721 2.398", "O -1.104 2.075 2.695", "H -1.232 0.714 -0.856", "H 2.784 -1.779 -0.432", "H 2.556 -3.140 -2.516", "H 1.168 -3.681 -0.506", "H -0.366 1.430 -4.243", "H 1.692 1.715 -2.852", "H 1.670 0.062 -4.721", "H -3.479 2.507 -1.678", "H -1.301 3.540 -1.728", "H -2.399 3.141 0.373", "H -1.598 1.241 2.858", "H 1.808 1.523 0.990", "H -1.760 -0.978 2.336", "H 0.334 1.415 1.836", "H 1.404 0.091 1.795", "H -0.968 -1.243 0.634", "H -0.157 -1.830 1.848", "H 2.148 -2.247 1.867", "H 1.712 -1.960 3.321", "H -1.592 2.507 1.971", "H 0.560 0.530 0.420"], "the products' complex": ["O 0.375 0.849 0.402", "Si -1.011 1.654 0.723", "Ge -2.789 0.235 1.487", "Ge -1.519 3.026 -1.174", "Ge -0.374 -0.866 -2.668", "F -0.706 2.682 1.971", "F 1.100 -1.291 1.507", "N 3.128 -1.370 -0.230", "O -0.809 -2.939 0.653", "O 0.427 -0.516 3.963", "O 2.524 1.219 -1.259", "H 0.107 0.551 -3.023", "H -3.184 -0.776 0.395", "H -2.393 -0.544 2.758", "H -4.023 1.102 1.816", "H -2.341 2.227 -2.202", "H -0.222 3.514 -1.851", "H -2.345 4.255 -0.741", "H -0.858 -1.572 -3.949", "H 0.786 -1.669 -2.057", "H -1.534 -0.783 -1.665", "H 0.633 -0.009 0.875", "H 3.036 -0.441 -0.703", "H 2.373 -1.435 0.502", "H 4.054 -1.454 0.202", "H 3.009 -2.118 -0.921", "H -0.102 -2.327 0.970", "H -1.404 -2.371 0.140", "H 0.687 -0.826 3.062", "H -0.528 -0.371 3.897", "H 2.203 1.159 -2.172", "H 1.704 1.207 -0.711"]}, "run_times": ["search by a learned potential (OrbMol-v2) plus a model of solvation (32 atoms): 656 s on 32 vCPUs (Intel Xeon).", "convergence of saddles, with the descents to their ends, by B3LYP-D4 in C-PCM water, in PySCF, 5 runs (32 atoms): 682 to 1,784 s each on 16 vCPUs (AMD EPYC, Intel Xeon).", "relaxation of the lowest candidates by B3LYP-D4 in C-PCM water, in PySCF, 4 runs (32 atoms): 656 to 1,147 s each on 16 vCPUs (AMD EPYC, Intel Xeon).", "vibrations by B3LYP-D4 in C-PCM water, in PySCF, 7 runs (32 atoms): 1,025 to 1,952 s each on 32 vCPUs (AMD EPYC, Intel Xeon).", "def2-TZVPD single points in PySCF, in four functionals in SMD water, and in ωB97M-V also in C-PCM and a vacuum, 9 runs (32 atoms): 794 to 1,266 s each on 8 vCPUs (AMD EPYC, Intel Xeon).", "search by a learned potential (OrbMol-v2) plus a model of solvation, 3 runs (12 to 17 atoms): 23 to 483 s each on 16 vCPUs (AMD EPYC).", "relaxation of the lowest candidates by B3LYP-D4 in C-PCM water, in PySCF (15 atoms): 36 s on 8 vCPUs (AMD EPYC).", "vibrations by B3LYP-D4 in C-PCM water, in PySCF, 3 runs (12 to 17 atoms): 107 to 199 s each on 16 vCPUs (AMD EPYC, Intel Xeon).", "relaxation of the lowest candidates by B3LYP-D4 in C-PCM water, in PySCF, 4 runs (2 to 17 atoms): 12 to 159 s each on 4 vCPUs (AMD EPYC).", "search by a learned potential (OrbMol-v2) plus a model of solvation, 2 runs (2 to 5 atoms): 11 to 15 s each on 4 vCPUs (AMD EPYC).", "vibrations by B3LYP-D4 in C-PCM water, in PySCF, 2 runs (2 to 5 atoms): 7 to 17 s each on 4 vCPUs (AMD EPYC).", "def2-TZVPD single points in PySCF, in four functionals in SMD water, and in ωB97M-V also in C-PCM and a vacuum, 5 runs (2 to 17 atoms): 11 to 213 s each on 4 vCPUs (AMD EPYC)."]}